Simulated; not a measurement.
{"title": "Diffusion of Mo through RuTi, by Ru vacancies", "series": ["Guests in RuTi, on the Ru site", "Mo in intermetallic compounds, on a host atom's site"], "method": "Plane-wave PAW DFT in our DFT code, in a neutral periodic cell of the ideal crystal, of fixed size, at 0 K, with no zero-point energy or spin–orbit coupling. The learned potential PET-OMat-S 1.0 proposed starting structures, and gives none of the values. r²SCAN relaxed them with quicker settings: a 2×2×2 k-mesh, a smearing of 0.2 eV, coarser grids, larger cores for a host's late metals, and plane waves that fade out around 390 eV. r²SCAN's energies are single points at those structures, on a 5×5×5 mesh (interpolated from a coarser one) with that cutoff at 450 eV and a search for lower electronic and magnetic states, and are extrapolated from a smearing of 0.1 eV to none. PBEsol, RPBE and optB86b-vdW gave single points on the coarse mesh, with spin only where r²SCAN has moments and with those structures stretched to each one's own lattice, and take r²SCAN's correction for the mesh.", "search": "The potential found 8 forms and tried 38 paths between them. r²SCAN then made 7 relaxations, screened the saddles that could matter by single points, and made 3 climbing-image elastic bands, from bent starts. No saddle's vibrations were calculated. The search allows one vacancy, within 5.6 Å of the guest, and at most one host atom on a wrong site, so it leaves out clusters of vacancies. This is diffusion through the perfect lattice, while in a real film grain boundaries are often much faster.", "definitions": "The migration barrier is the highest saddle of the lowest path found on which the guest can travel without end, over the defect's lowest form. The pair has to travel as a whole, so the vacancy must also get round the guest, or leave it and come back. A binding energy is positive where the two attract. The activation energies are the highest saddle over the lone guest on its site, with and without the cost of making the vacancy, and hold at low temperature while few guests are paired. But where a vacancy costs less than the binding energy, most guests on these sites are paired in equilibrium, so the one with equilibrium vacancies counts from the pair, and equals the migration barrier. Clusters aren't allowed for. A guest that prefers another sort of site has to pay that difference too. A removed host atom goes to a reservoir at either of two limits. Each is where the host meets that pure element (hexagonal close-packed Ru; hexagonal close-packed Ti) or, if that comes first, where the other element's vacancies cost nothing. Each method has its own limits, which are named as in r²SCAN. These are outer bounds, which ignore antisites, the host's other compounds and any that the guest would form. A relaxation volume is by how much the defect would swell a free crystal, and directions are on the conventional cell's three axes.", "known_errors": "Against measurements, the main method's activation energies with equilibrium vacancies, taken at a pure element's chemical potential or midway between the two and not at these records' narrower limits, were 51% off on average (2.25 eV, and at worst 101% too high, for Mo in MoSi₂) for 10 cases in TiC, ZrC, NbC, NiAl, MoSi₂, TiSi₂, CoSi₂ and TiN, and 9 were too high. That misses our mark for the values. The other functionals erred alike. The cell's size and the search's limits explain a part. The rest, which wasn't tested, is probably that real samples are off stoichiometry, and diffuse by clusters of defects or along boundaries. So diffusion in a real film may be many decades faster. The barrier wasn't checked apart from the other terms. In tests, a final mesh 1.6 times as dense moved 9 barriers by 0.01 eV on average (0.4% of their size, and 0.03 eV at most), and 21 vacancies' formation energies by 0.03 eV on average (1.4% of their size, and 0.13 eV at most). Cells of twice the size moved 14 barriers by 0.09 eV on average (3.0% of their size, and 0.39 eV at most), and 12 vacancies' formation energies by 0.07 eV on average (2.3% of their size, and 0.29 eV at most). VASP in our DFT code's place moved 7 barriers by 0.01 eV on average (0.3% of their size, and 0.02 eV at most), and 4 vacancies' formation energies by 0.01 eV on average (0.3% of their size, and 0.02 eV at most). The search can miss a lower path or form. Of 53 routes that a test searched again, twice as hard and with other potentials, 4 ended with a saddle or a resting form over 0.1 eV lower, and 2 with one that much higher, by up to 23% of the barrier. Binding energies are less sure in proportion. The denser mesh moved 7 of them by 0.03 eV on average (9% of their size, and 0.06 eV at most), and the larger cells moved 10 by 0.04 eV (10%, and 0.14 eV at most).", "doubts": ["Some of these results are doubtful; see the notes after them."], "host": {"name": "RuTi", "structure": "CsCl type", "space_group": "Pm-3m (221)", "r²SCAN lattice constants, Å": [3.066, 3.066, 3.066], "r²SCAN bulk modulus, GPa": 229, "supercell": "108 sites, at least 13.01 Å from their images", "formation energy, eV per atom": {"r²SCAN": -0.85, "PBEsol": -0.75, "RPBE": -0.74, "optB86b-vdW": -0.76}, "r²SCAN mean Bader charges, e": {"Ru": -1.45, "Ti": 1.45}, "r²SCAN chemical potentials, in eV from the pure elements'": {"Ru-rich": {"Ru": 0.0, "Ti": -1.7}, "Ti-rich": {"Ru": -1.7, "Ti": 0.0}}}, "values": {"migration barrier, eV": {"r²SCAN": 4.22, "PBEsol": 4.22, "RPBE": 3.94, "optB86b-vdW": 4.13}, "vacancy's formation energy, eV": {"against pure Ru": {"r²SCAN": 2.89, "PBEsol": 2.72, "RPBE": 2.51, "optB86b-vdW": 2.67}, "Ru-rich": {"r²SCAN": 2.89, "PBEsol": 2.72, "RPBE": 2.51, "optB86b-vdW": 2.67}, "Ti-rich": {"r²SCAN": 1.19, "PBEsol": 1.21, "RPBE": 1.03, "optB86b-vdW": 1.14}}, "activation energy with equilibrium vacancies, eV": {"Ru-rich": {"r²SCAN": 7.19, "PBEsol": 6.99, "RPBE": 6.51, "optB86b-vdW": 6.85}, "Ti-rich": {"r²SCAN": 5.49, "PBEsol": 5.48, "RPBE": 5.03, "optB86b-vdW": 5.32}}, "binding energy of the lowest pair, eV": {"r²SCAN": -0.08, "PBEsol": -0.05, "RPBE": -0.06, "optB86b-vdW": -0.04}, "activation energy at a fixed concentration of vacancies, eV": {"r²SCAN": 4.3, "PBEsol": 4.27, "RPBE": 4.0, "optB86b-vdW": 4.18}, "r²SCAN binding energy of a pair 5.31 Å apart, eV": -0.08, "the path's highest hop that moves the guest": {"in which": "the guest moves 3.07 Å", "its top over the lowest pair, eV": {"r²SCAN": 3.79, "PBEsol": 3.86, "RPBE": 3.65, "optB86b-vdW": 3.82}}, "directions": "That barrier is for travel in all three dimensions.", "agreement": "r²SCAN, PBEsol, RPBE and optB86b-vdW put the migration barrier from 3.94 to 4.22 eV, a spread of 7% of r²SCAN's value."}, "rates": {"about": "Each is log₁₀ of a rate in s⁻¹, as ν exp(−E/kT) with that functional's energy. ν is 4.5 THz, the frequency in a sine-shaped well of the limiting hop's r²SCAN height, length and mass. That leaves out the entropy and the number of equivalent hops, which can add two or more decades, and an error of 0.1 eV is 0.75 decades at 400 °C.", "one pair's passages over the highest saddle": {"100 °C": {"r²SCAN": -44.4, "PBEsol": -44.4, "RPBE": -40.5, "optB86b-vdW": -43.2}, "400 °C": {"r²SCAN": -19.0, "PBEsol": -19.0, "RPBE": -16.8, "optB86b-vdW": -18.3}, "800 °C": {"r²SCAN": -7.2, "PBEsol": -7.2, "RPBE": -5.8, "optB86b-vdW": -6.8}}}, "the lowest form, in r²SCAN": {"form": "The guest is on a site of Ru, 0.01 Å from its centre. Empty site: Ru (5.3 Å from the guest).", "guest's nearest atoms' distances, Å": {"Ti": [2.64, 2.64, 2.64, 2.65, 2.65, 2.65, 2.66, 2.7], "Ru": [3.09, 3.09, 3.09, 3.1, 3.1, 3.1]}, "guest's Bader charge, e": -0.84, "guest's Bader volume, Å³": 18.6, "guest's moment, μB": 0.0, "relaxation volume, Å³": -1.5, "atoms around the guest (x y z from it, Å)": "Ti -1.52 -1.53 1.52; Ti -1.52 1.52 -1.53; Ti 1.53 1.52 1.52; Ti 1.53 1.52 -1.53; Ti -1.52 -1.53 -1.53; Ti 1.53 -1.53 1.52; Ti 1.53 -1.53 -1.53; Ti -1.56 1.56 1.56; Ru 0.00 0.00 3.09; Ru -3.09 0.00 0.00; Ru 0.00 3.09 0.00; Ru 0.01 -0.01 -3.10; Ru 3.10 -0.01 -0.01; Ru 0.01 -3.10 -0.01"}, "the highest saddle, in r²SCAN": {"on a hop in which": "an atom of Ru moves 3.09 Å", "that atom's nearest atoms' distances, Å": {"Ti": [2.33, 2.34, 2.36, 2.36]}, "guest's nearest atoms' distances, Å": {"Ti": [2.65, 2.65, 2.66, 2.66, 2.66, 2.66, 2.68, 2.68], "Ru": [3.04, 3.11, 3.12, 3.12, 3.12, 3.32]}, "guest's Bader charge, e": -0.92, "guest's Bader volume, Å³": 19.6, "guest's moment, μB": 0.0, "relaxation volume, Å³": 3.9, "atoms around the guest (x y z from it, Å)": "Ti -1.53 1.50 1.55; Ti -1.53 -1.51 1.55; Ti 1.48 -1.54 -1.59; Ti 1.48 1.53 -1.59; Ti 1.50 1.71 1.37; Ti 1.50 -1.71 1.38; Ti -1.58 1.52 -1.54; Ti -1.58 -1.53 -1.54; Ru 3.04 0.00 -0.03; Ru -0.06 0.00 -3.11; Ru -3.12 0.00 -0.01; Ru -0.05 -3.12 -0.04; Ru -0.05 3.12 -0.04; Ru 1.50 0.00 2.96"}, "path": {"about": "Energies here are r²SCAN's with the quicker settings, over form A, which is the lowest with the final ones. These hops can be repeated without end, and each round advances the guest by 1.77 Å along [1 -1 -1] on average.", "forms": {"A": {"energy, eV": 0.0, "form": "The guest is on a site of Ru, 0.01 Å from its centre. Empty site: Ru (5.3 Å from the guest)."}, "B": {"energy, eV": 0.01, "form": "The guest is on a site of Ru, 0.01 Å from its centre. Empty site: Ru (4.3 Å from the guest)."}, "C": {"energy, eV": 0.26, "form": "The guest is on a site of Ru, 0.0 Å from its centre. Empty site: Ru (3.1 Å from the guest)."}}, "hops": [{"from": "B", "to": "C", "in which": "an atom of Ru moves 3.09 Å", "top, eV": 4.15}, {"from": "C", "to": "C", "in which": "the guest moves 3.07 Å", "top, eV": 3.68}, {"from": "C", "to": "B", "in which": "an atom of Ru moves 3.09 Å", "top, eV": 4.15}]}, "notes_on_the_results": {"doubts": ["A host atom's hop limits the path, and atoms can take wrong sites well under its top. Cycles with two host atoms on wrong sites weren't tried, so the barrier is an upper bound."]}, "run_times": ["r²SCAN relaxation of the perfect supercell, in our DFT code (108 atoms): 68 s on 16 vCPUs (AMD EPYC).", "r²SCAN single points at the full cutoff, on the fine mesh with a search for lower electronic states, and on the coarse mesh, in our DFT code, 8 runs (107 to 108 atoms): 587 to 1,381 s each on 16 vCPUs (AMD EPYC).", "single points in PBEsol, RPBE, optB86b-vdW, in our DFT code, 4 runs (107 to 108 atoms): 183 to 2,126 s each on 8 vCPUs (AMD EPYC, Intel Xeon).", "relaxations of a reference crystal or molecule in each functional, in our DFT code, 8 runs (1 to 2 atoms): 5 to 13 s each on 8 vCPUs (AMD EPYC).", "a search for forms and paths with the learned potential PET-OMat-S 1.0, which only proposes structures (107 atoms): 694 s on 8 vCPUs (AMD EPYC).", "a stretch of the search for the lowest path, which is many r²SCAN relaxations and elastic bands, in our DFT code, 4 runs (107 atoms): 1,506 to 3,812 s each on 16 vCPUs (AMD EPYC, AMD EPYC 9755, Intel Xeon).", "a search for single sites' forms with the learned potential PET-OMat-S 1.0, which only proposes structures, 2 runs (107 to 108 atoms): 27 to 382 s each on 4 vCPUs (AMD EPYC).", "r²SCAN relaxations of one site, in our DFT code, 2 runs (107 to 108 atoms): 60 to 153 s each on 8 vCPUs (AMD EPYC)."]}